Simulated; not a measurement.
{"formula": "Mg2Ni3Ge", "space_group": "P6_3/mmc", "property": "optical response and colour of a metal", "method": {"name": "r²SCAN", "program": "dft", "known_error": "In our tests on 21 metals, its reflectance near 633 nm missed the measured one by 4 percentage points in the median, but by 19 to 28 in copper, TiN and AuAl₂, and in an earlier test by 38 in VN."}, "notes": ["The spectrum is that of independent particles, without local fields or spin–orbit coupling. The free electrons' damping isn't calculated, but taken as 0.1 eV. The transitions between bands are smeared by 0.1 eV, and their lifetimes, which would smooth peaks and dips, are left out.", "A reflectance is a flat surface's at normal incidence, and the colour is that of its mirror reflection in daylight. They and ε are means over polarisations. The film is free-standing and has that mean ε, and the sunlight is AM1.5G. The sphere is far smaller than the wavelength, and a value for a range is a mean over photon energy.", "The lowest plasmon is taken as the first energy at which ε₁ rises through zero with an ε₂ under 2, or under 5 if that zero is sharp. The strongest peak of energy loss can lie far higher. Over 8 eV ε₁ often grazes zero, so the plasmon can be many eV wide, and another zero could have counted. Its energy hasn't been tested against measurement."], "values": {"unscreened_plasma_energy_of_free_electrons_eV": 3.5, "least_unscreened_plasma_energy_over_polarisations_eV": 2.85, "polarisation_of_plasmon_and_onset": "along c", "lowest_plasmon_eV": 16.5, "interband_onset_eV": null, "reflectance_percent": {"450 nm": 48, "550 nm": 53, "633 nm": 61, "650 nm": 62}, "permittivity_at_633_nm": {"ε1": -9.3, "ε2": 14}, "interband_ε2": {"0.5 eV": 123, "0.75 eV": 72, "1 eV": 50, "1.25 eV": 32, "1.5 eV": 21, "2 eV": 13, "3 eV": 11, "5 eV": 7.1}, "plasmonic_quality_−ε1/ε2_at_633_nm": 0.65, "colour_CIELAB": {"L*": 78, "a*": 4, "b*": 6, "C*": 7}, "sunlight_absorbed_by_an_opaque_piece_percent": 37, "daylight_through_a_10_nm_film_percent": 34, "width_of_hyperbolic_range_eV": 0.0, "absorption_of_a_small_sphere_in_water_um2_per_um3": {"400 to 700 nm": 19, "700 to 1350 nm": 4.8}, "mean_interband_ε2_from_800_to_2500_nm": 54}, "structure": {"cell": {"a": 4.955, "c": 7.556}, "sites": [["Mg", "4f", "1/3", "2/3", 0.0645], ["Ni", "6h", 0.8285, 0.657, 0.25], ["Ge", "2a", 0, 0, 0]], "relaxed_in": "r²SCAN", "starting_structure": "a calculated one from the Alexandria database"}, "ground_state": {"method": "r²SCAN", "program": "dft", "energy_above_hull_meV_per_atom": 0, "magnetic_order": "none"}, "notes_on_the_results": {"notes": ["The free electrons' plasma energy is 3.50 eV (2.9 across c and 4.5 along c). The plasmon is given for light polarised along c, where the crystal conducts best. With the transitions between bands, the lowest plasmon lies at 16.50 eV, where that polarisation's ε₁ rises through zero and ε₂, with the free electrons' part, is 0.69.", "For light polarised along c, the ε₂ of the transitions between bands is already over 1 at 0.3 eV, the lowest energy that is looked at, so no onset is given. A clear window, in which it stays under 1 just above the plasmon, is looked for only where the plasmon lies under 5 eV.", "At 633 nm, by axis, ε is −4.2 + 11i across c and −19 + 20i along c. Depending on the polarisation, it reflects 54% across c and 75% along c, a contrast of 21 points.", "The absorption of a small sphere of it in water has no strong, clear peak between 0.5 and 5 eV, but rises to 73 μm² per μm³ by 5 eV. The sphere's plasmon needs ε₁ near −3.5 and a small ε₂.", "From 2.27 eV to 4.04 eV, ε₁ is negative for one polarisation and positive for another. But to count as hyperbolic it has to be larger in size than ε₂ in both, and no such range is 0.05 eV wide. Within that stretch it comes nearest at 2.80 eV, where ε is 3.2 + 12i across c and −7.5 + 9.4i along c."]}, "run_times": {"this_property": ["r²SCAN single point with independent-particle optics (12 atoms, 486 k-points, 170 bands, k·p interpolation between the k-points): 2.2 min on 4 vCPUs (AMD EPYC)."]}}